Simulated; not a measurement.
{"formula": "K2Dy2PaS6", "space_group": "C2/m", "property": "refractive index and optical absorption", "method": {"name": "r²SCAN+rVV10 by independent particles, moved to HSE06's gap, without excitons, local fields, phonons or spin–orbit coupling", "program": "our DFT code", "known_error": "We have no test on magnets or with 4f electrons held in the core, and in our tests on 54 other crystals with direct gaps over 1.2 eV, it missed the refractive index measured below the gap by 3% on average."}, "notes": ["Spin–orbit coupling, which is left out, splits a partly filled f shell, and may change the gap and this spectrum markedly.", "The onsets share the error of HSE06's gap. We have no test on such magnets, and in our tests on four magnetic dioxides of actinides HSE06 missed the measured gap by 0.3 eV on average.", "Coordinates of k are in the reciprocal axes of the conventional cell.", "The remaining notes are on the crystal's structure and ground state.", "Few compounds of Pa have been made, so a missing competing phase is likelier than usual.", "Dy is calculated as trivalent, with its 4f electrons held in the core, so their moment and levels are left out. Its PAW file is pslibrary's, regenerated with an added f projector that was set by agreement with VASP.", "A partly filled 5f shell has several states in r²SCAN, and a calculation can end in one that is up to 0.1 eV per atom above the lowest, with another gap and another ranking of the magnetic orders.", "r²SCAN puts the filled 5f levels of protactinium too high and the empty ones too low, so the real gap may be much wider than r²SCAN's.", "The ground state's values with spin–orbit coupling are our DFT code's without it, plus the changes that VASP finds in r²SCAN, since our DFT code can't add it with our PAW files that hold 4f electrons in the core.", "r²SCAN+rVV10 can choose the wrong magnetic order, or give one to a crystal that really has none."], "caution": "Some of these results are doubtful; see the notes after them.", "values": {"refractive_index_at_long_wavelengths": 2.12, "electronic_permittivity": 4.52, "refractive_index_at_589_nm": 2.42, "refractive_index_at_589_nm_by_polarisation": {"perpendicular to the ab plane": 2.08, "along a": 2.59, "along b": 2.59}, "birefringence_at_long_wavelengths": 0.188, "birefringence_at_589_nm": 0.513, "abbe_number": null, "onset_of_direct_absorption_at_1_per_μm_eV": 1.98, "onset_above_band_gap_eV": 0.04, "onset_of_direct_absorption_at_10_per_μm_eV": 4.7, "direct_absorption_at_589_nm_per_μm": 4.9, "efficiency_of_an_ideal_solar_cell_0.5_μm_thick_by_direct_absorption_percent": 19.1}, "structure": {"cell": {"a": 6.946, "b": 12.031, "c": 7.736, "beta": 107.53}, "sites": [["K", "4g", 0, 0.1681, 0], ["Dy", "4h", 0, 0.334, 0.5], ["Pa", "2c", 0, 0, 0.5], ["S", "4i", 0.2639, 0, 0.3001], ["S", "8j", 0.232, 0.1671, 0.6995]], "relaxed_in": "r²SCAN+rVV10", "starting_structure": "a calculated one from the Alexandria database"}, "ground_state": {"method": "r²SCAN+rVV10", "program": "our DFT code", "energy_above_hull_meV_per_atom": 26, "magnetic_order_without_4f_moments": "ferromagnetic", "kind_of_order_is_decided_in_this_method": false}, "notes_on_the_results": {"notes": ["Every transition is moved up by 1.27 eV, which makes the least direct gap 1.95 eV, as in HSE06. That is also its band gap, to within 0.02 eV.", "The transition across r²SCAN+rVV10's least direct gap, at the zone-boundary point k = (0, 1, 0), is weak: its Kane energy 2|p|²/m is 0.04 eV, as a mean over polarisations. The first transition at that point whose mean Kane energy is 1 eV or more lies 2.73 eV higher.", "Some polarisation reaches 1 per μm at 1.97 eV, and at 2.15 eV all of them do, a spread of 0.19 eV. The first polarisation lies at 5° from a and the last perpendicular to the ab plane, 85° apart.", "Up to 9 eV, the mean ε₂, smoothed by 0.1 eV, has peaks of 1.3 at 2.2 eV, 6.4 at 5.1 eV and 7.3 at 8.6 eV.", "Light of 589 nm lies above the direct gap, so the index there is the real part of a complex one, which we haven't tested and which can change fast with the wavelength. The mean index doesn't rise from 656 nm to 486, where it is 2.28 and 2.14, so it has no Abbe number.", "The mean indices, the absorption, its onsets and the efficiency are from n and k averaged over the three principal polarisations, whose permittivities are the eigenvalues of the complex tensor. The electronic permittivity is the mean of those eigenvalues in the static limit, and so needn't be the mean index squared. At 589 nm the three polarisations have indices of 2.08, 2.59 and 2.59, and coefficients 4πk/λ of 0.71, 7.9 and 6.1 per μm. The onsets that are given for single polarisations are for linear ones, which needn't be these. Where the polarisations differ much, a real film or powder can be far from their mean, depending on its grains' size and orientation.", "Sunlight (AM1.5G) offers 15.9 mA/cm² above the band gap of 1.94 eV, of which a film 500 nm thick on a mirror, with no reflection at its front, absorbs 12.7. With only the radiative loss of a perfect absorber with that gap, a film's efficiency would be 19.1%. That is as uncertain as the absorption near the edge.", "The shift exceeds the gap that it corrects, so the strength of the absorption near the edge is uncertain. Where that absorption is strong, the index is uncertain too, even at long wavelengths. In a magnet one shift for all transitions is crude, and those within an ion's own shell, which colour many such crystals, are missing. With Pa, spin–orbit coupling could lower the edge by anything from almost nothing to about 1.2 eV, and no value from this spectrum is corrected for that. If p, d or f levels of Pa form a band edge, spin–orbit coupling mixes them, which can brighten a weak or forbidden transition, though not one that parity forbids, and can shrink the spread between polarisations. The 4f electrons of Dy are held in the core, so every transition from or to them is missing, and the real crystal can absorb light below these onsets. r²SCAN+rVV10 misplaces the f levels of Pa, so the transitions from or to them are unreliable.", "The remaining notes are on the crystal's structure and ground state.", "The ground state's moments on protactinium are the spins alone, without the orbital moments that spin–orbit coupling brings. The real moments on protactinium, and their order, may be quite different, or they may vanish.", "The magnetic order is undecided, since the lowest states are too close to rank with confidence."]}, "run_times": {"this_property": ["Our DFT code, HSE06 single point with band energies, 2 runs (11 atoms, 3×3×3 k-mesh, bands at 5 k-points, spin-polarised): 3.6 to 5.0 min each on 16 vCPUs (Intel Xeon).", "Our DFT code, PBEsol+U single point, 2 runs (11 atoms, 12 k-points, spin-polarised): 13 to 23 s each on 4 vCPUs (Intel Xeon).", "Our DFT code, PBEsol+U search for the lowest filling of the orbitals (11 atoms, 12 k-points, spin-polarised, light settings): 17 s on 4 vCPUs (Intel Xeon).", "Our DFT code, r²SCAN+rVV10 single point with independent-particle optics, 2 runs (11 atoms, 160 k-points, spin-polarised): 57 s (1 k-point for the optics, 40 empty bands) and 8.6 min (78 empty bands, k·p interpolation between the k-points) on 16 vCPUs (Intel Xeon).", "Together these used 4.9 vCPU-hours."]}}